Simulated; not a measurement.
{"formula": "TaPt3", "space_group": "Pmmn", "property": "phonon spectrum", "method": {"name": "harmonic phonons by finite displacements in r²SCAN", "program": "The DFT code for the forces and phonopy 4.13 for the interpolation, with our own scripts for the force constants and sums", "known_error": "In our tests on crystals that r²SCAN makes metals without moments, the entropy at 298 K was typically 2% from the measured one and at worst 13% too low (13 crystals), the highest optical frequency at Γ, without any longitudinal shift, typically 4% and at worst 14% (14), and the zone's boundary wasn't tested."}, "notes": ["The force constants are from frozen waves at 8 distinct wavevectors, on a superlattice that is at least 9 Å across.", "The electrons are smeared by 0.15 eV, which weakens any anomaly that comes from the Fermi surface.", "On a superlattice under 10 Å across the displacements may be off by 5% or more, since it has few of the long waves on which they rest.", "The sums over the modes are given whether or not the crystal survives to each temperature, and leave out anharmonicity, thermal expansion and the electrons' part.", "The k-points can move a metal's low modes far: in our tests a denser mesh raised one by half in one metal, and made a large imaginary one real in another.", "An instability that the Fermi surface causes between the calculated wavevectors could be missed, as could a weak one to a uniform strain.", "The Debye temperature is that of a Debye spectrum with the same mean frequency, and can lie far from the usual one, which rests on the sound waves.", "The dispersion's lines are in the reciprocal axes of the conventional cell, and run from Γ up to the wave that doubles the primitive cell. A point with * is interpolated, which is least sure for the lowest branches, and can make a real mode imaginary. On a superlattice under 10 Å across, a low mode with * can be off by half or more, as one was in our test of HfVGe.", "Wavevectors q are in the reciprocal axes of the conventional cell.", "The values leave out spin–orbit coupling."], "values": {"has_imaginary_modes": false, "highest_frequency_cm-1": 183, "optical_frequencies_at_gamma_cm-1": [87, 90, 94, 96, 104, 107, 116, 116, 125, 126, 132, 132, 134, 138, 142, 151, 161, 162, 169, 172, 180], "frequencies_at_zone_boundary_cm-1": {"q = (0, 1/2, 0)": [47, 47, 68, 68, 109, 109, 115, 115, 117, 117, 121, 121, 126, 126, 131, 131, 140, 140, 158, 158, 159, 159, 166, 166], "q = (0, 0, 1/2)": [56, 70, 70, 71, 87, 94, 95, 98, 115, 117, 118, 119, 128, 128, 135, 140, 141, 142, 148, 152, 160, 161, 174, 182], "q = (1/2, 0, 0)": [60, 60, 62, 62, 78, 78, 92, 92, 118, 118, 121, 121, 128, 128, 134, 134, 142, 142, 160, 160, 168, 168, 176, 176], "q = (0, 1/2, 1/2)": [76, 76, 87, 87, 88, 88, 92, 92, 115, 115, 134, 134, 137, 137, 144, 144, 149, 149, 151, 151, 158, 158, 160, 160], "q = (1/2, 0, 1/2)": [77, 77, 87, 87, 91, 91, 92, 92, 94, 94, 112, 112, 116, 116, 123, 123, 151, 151, 166, 166, 172, 172, 179, 179], "q = (1/2, 1/2, 0)": [81, 81, 81, 81, 94, 94, 98, 98, 111, 111, 121, 121, 141, 141, 141, 141, 155, 155, 155, 155, 163, 163, 164, 164], "q = (1/2, 1/2, 1/2)": [81, 81, 88, 88, 97, 97, 112, 112, 113, 113, 119, 119, 120, 120, 127, 127, 156, 156, 161, 161, 163, 163, 183, 183]}, "dispersion_cm-1": {"(ζ, 0, 0)": {"ζ = 0": [0, 0, 0, 87, 90, 94, 96, 104, 107, 116, 116, 125, 126, 132, 132, 134, 138, 142, 151, 161, 162, 169, 172, 180], "ζ = 1/8*": [15, 16, 40, 86, 86, 90, 94, 108, 109, 115, 116, 123, 123, 130, 133, 133, 135, 151, 154, 160, 162, 170, 170, 180], "ζ = 1/4*": [31, 33, 74, 76, 83, 88, 90, 105, 110, 111, 116, 118, 121, 131, 132, 133, 140, 156, 158, 160, 164, 164, 173, 178], "ζ = 3/8*": [46, 48, 71, 74, 76, 89, 90, 99, 107, 115, 120, 124, 124, 127, 129, 135, 142, 154, 155, 161, 166, 167, 175, 176], "ζ = 1/2": [60, 60, 62, 62, 78, 78, 92, 92, 118, 118, 121, 121, 128, 128, 134, 134, 142, 142, 160, 160, 168, 168, 176, 176]}, "(0, ζ, 0)": {"ζ = 0": [0, 0, 0, 87, 90, 94, 96, 104, 107, 116, 116, 125, 126, 132, 132, 134, 138, 142, 151, 161, 162, 169, 172, 180], "ζ = 1/8*": [11, 18, 36, 82, 90, 95, 100, 105, 107, 116, 117, 125, 125, 131, 134, 135, 139, 144, 151, 159, 162, 169, 171, 178], "ζ = 1/4*": [22, 35, 70, 72, 91, 97, 105, 106, 114, 117, 120, 122, 124, 128, 134, 137, 143, 148, 149, 153, 163, 167, 168, 172], "ζ = 3/8*": [35, 52, 60, 81, 97, 107, 108, 111, 118, 118, 119, 121, 124, 124, 134, 136, 141, 146, 153, 154, 160, 164, 167, 168], "ζ = 1/2": [47, 47, 68, 68, 109, 109, 115, 115, 117, 117, 121, 121, 126, 126, 131, 131, 140, 140, 158, 158, 159, 159, 166, 166]}, "(0, 0, ζ)": {"ζ = 0": [0, 0, 0, 87, 90, 94, 96, 104, 107, 116, 116, 125, 126, 132, 132, 134, 138, 142, 151, 161, 162, 169, 172, 180], "ζ = 1/8*": [18, 19, 38, 88, 91, 94, 97, 98, 109, 110, 115, 128, 129, 132, 133, 133, 136, 142, 151, 162, 163, 167, 170, 181], "ζ = 1/4*": [34, 37, 73, 86, 89, 92, 94, 100, 101, 109, 114, 129, 129, 130, 132, 135, 138, 142, 152, 161, 162, 167, 168, 182], "ζ = 3/8*": [49, 54, 76, 85, 88, 93, 95, 97, 106, 111, 118, 125, 128, 129, 129, 139, 142, 145, 149, 154, 162, 163, 172, 183], "ζ = 1/2": [56, 70, 70, 71, 87, 94, 95, 98, 115, 117, 118, 119, 128, 128, 135, 140, 141, 142, 148, 152, 160, 161, 174, 182]}}, "density_of_states": {"bin_width_cm-1": 10, "percent_of_modes": [0, 0, 0, 1, 1, 2, 3, 6, 7, 9, 6, 11, 12, 8, 6, 10, 11, 6, 1]}, "mean_frequency_cm-1": 122, "mean_frequency_by_element_cm-1": {"Ta": 126, "Pt": 121}, "debye_temperature_of_the_mean_frequency_K": 235, "widest_gap_cm-1": 0, "zero_point_energy_meV_per_atom": 22.7, "vibrational_free_energy_meV_per_atom": {"50 K": 22, "100 K": 17, "200 K": -7, "298 K": -43, "600 K": -197, "1000 K": -461}, "vibrational_entropy_J_per_K_mol_atoms": {"50 K": 4.7, "100 K": 15.2, "200 K": 30.1, "298 K": 39.6, "600 K": 56.8, "1000 K": 69.5}, "isochoric_heat_capacity_J_per_K_mol_atoms": {"50 K": 10.3, "100 K": 19.2, "200 K": 23.3, "298 K": 24.2, "600 K": 24.8, "1000 K": 24.9}, "isochoric_specific_heat_at_298_K_J_per_g_K": 0.126, "mean_on_site_force_constant_N_per_m": {"Ta": 177, "Pt": 183}, "rms_displacement_along_one_axis_at_298_K_Å": {"Ta": 0.059, "Pt": 0.062}, "rms_displacement_along_one_axis_at_0_K_Å": {"Ta": 0.028, "Pt": 0.028}, "rms_displacement_by_axis_at_298_K_Å": {"Ta": {"a": 0.06, "b": 0.058, "c": 0.059}, "Pt": {"a": 0.066, "b": 0.06, "c": 0.061}}}, "structure": {"origin_choice": 2, "cell": {"a": 4.584, "b": 5.563, "c": 4.892}, "sites": [["Ta", "2a", 0.25, 0.25, 0.1596], ["Pt", "2b", 0.25, 0.75, 0.1581], ["Pt", "4e", 0.25, -0.0001, 0.6658]], "relaxed_in": "r²SCAN", "starting_structure": "a measured one from the Crystallography Open Database"}, "ground_state": {"method": "r²SCAN", "program": "dft", "energy_above_hull_meV_per_atom": 0, "magnetic_order": "none"}, "notes_on_the_results": {"notes": ["The zone's boundary is listed only where a wave doubles the cell. The softest mode there has 79% of its kinetic energy on Pt and 21% on Ta, and moves the atoms mostly along a. Pt moves furthest.", "The spectrum has no gap wider than 6 cm⁻¹."]}, "run_times": {"this_property": ["r²SCAN single point (8 atoms, 768 k-points): 27 s on 4 vCPUs (AMD EPYC).", "r²SCAN single point, 34 runs: from 25 s (8 atoms, 768 k-points) to 66 s (16 atoms, 384 k-points) on 16 vCPUs, summing to 28 min.", "phonopy, phonon spectrum and thermal properties from given force constants (8 atoms): 1 s on 4 vCPUs (AMD EPYC).", "phonopy, phonon density of states from given force constants (8 atoms): 1 s on 4 vCPUs (AMD EPYC).", "phonopy, phonon dispersion from given force constants (8 atoms): 1 s on 4 vCPUs (AMD EPYC).", "Together these used 7.6 vCPU-hours."]}}